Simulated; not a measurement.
{"formula": "Tm(OH)2Cl", "space_group": "Pnma", "property": "relaxed structure and formation energy", "method": {"name": "r²SCAN+rVV10", "program": "our DFT code", "known_error": "On layered crystals in our tests, it missed measured formation enthalpies by 0.08 eV per atom and volumes by 1.9% on average. Its competing phases and elements may have used any of our builds. Put on one zero, their energies agreed within 0.13 meV per atom in nine of ten, but about one magnetic run in fifty ended in another state."}, "notes": ["The hull is built from a list of measured and predicted phases of these elements, in the same method. Most of those were relaxed by a learned potential and then loosely by DFT, which in a few left the potential's cell as it was.", "The formation energy leaves out zero-point energy, which matters with so much hydrogen.", "A label such as O1 counts that element's sites, in the structure's order.", "Tm is calculated as trivalent, with its 4f electrons held in the core, so their moment and levels are left out. Its PAW file is pslibrary's, regenerated with an added f projector that was set by agreement with VASP.", "Holding 4f in the core leaves false steps in formation energy from one lanthanide to the next. In our tests against measurement, and relative to La₂O₃, the sesquioxides in plain r²SCAN are bound too weakly by 0.4 eV for each Pr, 0.25 for Nd and 0.1 for Sm, and too strongly by up to 0.1 for Tb to Er and 0.2 for Tm. Gd's and Lu's, with 4f in the valence, are 0.15 and 0.2 too weak on that scale. The steps are smaller in alloys. The energy above the hull mostly cancels these steps. A frozen 4f shell overstates the lanthanides' contraction. In our r²SCAN tests against measured cells, insulators' volumes were typically 2% too large with Pr or Nd and 1 to 2% too small with Dy to Tm, against 0.5% too large with Y, La or Lu. Tm's empty 4f level may really lie below the conduction band, and narrow the gap.", "The gap in r²SCAN+rVV10 is usually too narrow, unless a real 4f level lies inside it."], "structure": {"cell": {"a": 12.533, "b": 3.511, "c": 6.114}, "sites": [["Tm", "4c", 0.054, 0.25, 0.2495], ["O", "4c", 0.0464, 0.25, 0.6309], ["O", "4c", 0.4197, 0.25, 0.5006], ["H", "4c", 0.1176, 0.25, 0.6928], ["H", "4c", 0.3463, 0.25, 0.4506], ["Cl", "4c", 0.2866, 0.25, 0.8913]], "relaxed_in": "r²SCAN+rVV10", "before_relaxation": {"source": "a measured one from the Crystallography Open Database", "space_group": "Pnma", "cell": {"a": 12.563, "b": 3.564, "c": 6.201}, "sites": [["Tm", "4c", 0.0542, 0.25, 0.25], ["O", "4c", 0.0464, 0.25, 0.6309], ["O", "4c", 0.4199, 0.25, 0.5025], ["H", "4c", 0.111, 0.25, 0.666], ["H", "4c", 0.362, 0.25, 0.463], ["Cl", "4c", 0.287, 0.25, 0.891]]}}, "values": {"formation_energy_eV_per_atom": -2.395, "energy_above_hull_meV_per_atom": 0, "band_gap_eV": 5.31, "gap_is_direct": true, "least_direct_gap_eV": 5.31, "density_g_per_cm3": 5.89, "volume_Å3_per_atom": 11.21, "magnetic_order_without_4f_moments": "none", "dimensions_of_bonding": 2, "is_polar": false, "nearest_neighbours_Å": {"O–H": 0.97, "Tm–O": 2.27, "H–Cl": 2.44}, "neighbours": {"Tm": "6 O at 2.27 to 2.35 Å and 2 Cl at 2.80 Å [1 more Cl at 3.65 Å]", "O1": "1 H at 0.97 Å and 3 Tm (2 at 2.28 and 1 at 2.33 Å)", "O2": "1 H at 0.97 Å and 3 Tm (1 at 2.27 and 2 at 2.35 Å)", "H1": "1 O at 0.97 Å, facing 1 Cl at 2.44 Å (O–H···Cl 173°)", "H2": "1 O at 0.97 Å, facing 2 Cl at 2.45 Å (O–H···Cl 134°)", "Cl": "3 H (1 at 2.44 and 2 at 2.45 Å) (bonded to other atoms) and 2 Tm at 2.80 Å (Tm–Cl–Tm 78°)"}, "shortest_distances_of_other_pairs_Å": {"Tm–Tm": 3.51}, "lowest_mixture_of_other_formulas": [{"formula": "TmCl3·6H2O", "space_group": "P2/c", "share_of_atoms": 0.524, "formation_energy_eV_per_atom": -1.428, "structure_is_by_analogy": true}, {"formula": "TmOCl", "space_group": "R-3m", "share_of_atoms": 0.286, "formation_energy_eV_per_atom": -3.588, "structure_is_from": "the Materials Project"}, {"formula": "TmO(OH)", "space_group": "P2_1/m", "share_of_atoms": 0.191, "formation_energy_eV_per_atom": -3.001, "structure_is_by_analogy": true}], "energy_above_that_mixture_meV_per_atom": -51}, "measured": ["Measured at 140 K: a = 12.563 Å, b = 3.564 Å and c = 6.201 Å (Zehnder et al., Inorganic Chemistry, 2010; COD 4315700). The relaxed volume is 3.1% smaller. In the measured cell, the relaxed fractional coordinates put every atom but H within 0.02 Å of its measured place, and every H within 0.22 Å. A measured place of H is often rough, above all where it was found with X-rays, which hardly see H and put it too near the atom that it is bonded to.", "Measured: volume 11.57 Å³/atom (140 K, diffraction)."], "notes_on_the_results": {"notes": ["DFT reaches this structure both by itself and after a learned potential has taken the relaxation's first steps. No distortion of lower symmetry was looked for, except any that an order of spins or orbitals brings, so the crystal may be unstable against one.", "Through its 6 O and 2 Cl, Tm shares faces with 2 Tm, and edges with 4 Tm.", "The strongest bonds, judged by their lengths, form layers, and the shortest contact between those is H–Cl at 2.44 Å. Between atoms other than H it is O–Cl at 3.20 Å.", "The formation energy is relative to hcp Tm (taken without spin, though weak 5d moments would lower that metal by about 25 meV per atom in r²SCAN with 4f frozen), O₂ molecules, H₂ molecules and Cl₂ molecules.", "Another structure of this formula, a measured one (COD 4315697) in space group P2_1/m, lies 1 meV per atom above the crystal, which counts as a tie, and has nearly the same volume.", "No moments survive from a start with parallel spins.", "The band gap is direct, at Γ."]}, "run_times": {"relaxation_and_ground_state": ["The learned potential PET-OMat, first guess at the structure, which DFT may not use (24 atoms): 12 s on 4 vCPUs (Intel Xeon).", "Our DFT code, r²SCAN+rVV10 single point, 2 runs (24 atoms, 36 k-points, spin-polarised): 21 to 22 s each on 4 vCPUs (AMD EPYC).", "Our DFT code, r²SCAN+rVV10 relaxation, 4 runs (24 atoms): from 10 s (24 k-points, 4 steps) to 14 s (162 k-points, 2 steps) on 16 vCPUs (AMD EPYC), summing to 46 s.", "Our DFT code, r²SCAN+rVV10 single point with band energies (24 atoms, 36 k-points, bands at 70 k-points): 15 s on 16 vCPUs (AMD EPYC).", "Our DFT code, r²SCAN+rVV10 single point with band energies (24 atoms, 36 k-points, bands at 4 k-points): 11 s on 4 vCPUs (AMD EPYC).", "Together these used 21 vCPU-minutes."]}}